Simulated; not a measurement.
{"fragment": "C", "formula": "C", "covered_by": "CO*, 10 in the cell, or 9.8 a nm²", "face": "Ru(0001)", "about": "Part of a network of reactions for the thermal atomic layer deposition of Ru on itself. The slab was cut from the crystal at rev-vdW-DF2's lattice (a = 2.711, c = 4.276 Å), and is 6.4 Å thick, with its lowest 50% of atoms held. In rev-vdW-DF2's tests of this slab with Cl, CO and an adatom, a finer k-mesh than the energies' moved an energy of adsorption by up to 0.01 eV (0.5%), a wider cell (where the site was the same) by 0.01 eV (0.6%), and more held layers by 0.07 eV (3.3%), where the percentages are of those energies' mean size.", "method": "Plane-wave PAW DFT in our DFT code. rev-vdW-DF2 made the structures and vibrations, from starts that learned potentials proposed, and r²SCAN+rVV10, optB88-vdW and RPBE are single points on those structures. optB88-vdW is close kin to rev-vdW-DF2, so their agreement shows little. RPBE has no dispersion, so it binds large fragments too weakly, to the slab and to each other. A star marks what is adsorbed. Energies are electronic, with no zero-point energy unless they say so. PET-MAD ran with D3 dispersion. The slab is Ru64, with its lowest 32 atoms held, in a cell of 1.02 nm² by 22.5 Å, with a dipole correction. Its k-mesh is 2×2 shifted for structures and 3×3 shifted for energies, which are extrapolated from a Gaussian smearing of 0.2 eV. Each energy had a search for lower electronic states. rev-vdW-DF2's also tested for a magnet, and the other methods have spin only where it found one. In a bond or a structure the slab's atoms are marked (s) and the layer's (l), and z is from the slab's highest atom under the layer alone. Atoms count as bonded within 1.22 times the sum of their covalent radii plus 0.1 Å, and hollows of different stacking aren't told apart. Wavenumbers are with the slab held still, so by the reduced mass the stretch of a bond to one of its atoms is too low, by up to about half where that atom is much the lighter. The layer is held still too, so the stretch of a heavy atom's bond to one of its light atoms can be several times too low. The layer's copies are spectators, and whatever the equation names is added to them. Every structure has that same count, which stay whole on the slab but are arranged anew, and its energy is taken against the layer alone, as its own search arranged it, which needn't be the lowest way. What is added can squeeze the spectators into the rest of a small cell, which can cost more than on a wide face at this coverage. Only a metal atom that is added, bare or in a complex, may bond to spectators, and not if one of its ligands is their like. Any other bond to one counts as another species, and so as another step. Whether such a layer would form, or last at a process's temperature, isn't tested here.", "the_layer_alone_in_rev-vdW-DF2": {"copies_by_their_bonds": {"C to 3 Ru": 7, "C to 1 Ru": 3}}, "known_errors": ["Against 9 binding energies of H, O and small molecules on Ru, Rh and Ir, derived from measurements, the mean absolute error was 0.33 eV (29% of the mean size) in rev-vdW-DF2, 0.49 (43%) in r²SCAN+rVV10, 0.33 (29%) in optB88-vdW and 0.29 (25%) in RPBE. In rev-vdW-DF2, all of them were too strong. RPBE's error is mostly that of NH₃ and two alkanes, which it binds too weakly or not at all. In rev-vdW-DF2, 7 differences between them of over 0.2 eV (0.61 on average) were 25% off, and 100% had the right sign. So rev-vdW-DF2 missed our pass mark (0.2 eV and 25%, with differences under 50% off and 85% right in sign). Trends between faces are barely tested. No measured case had a halogen, a precursor or a large ligand, or was on Mo or a compound.", "That check is of clean faces. Among spectators only two values were checked, water's binding among O on Ru and CO's barrier to burning among O on Rh (with 0.44 of a layer, against the measured 0.5), and the mean absolute error was 0.18 eV (20% of the mean size) in rev-vdW-DF2, 0.33 (37%) in r²SCAN+rVV10, 0.18 (21%) in optB88-vdW and 0.27 (30%) in RPBE. These are too few for a pass.", "A lower arrangement may exist. A fragment that is no step's reactant has seldom had such a start.", "Of 161 random states and tops on covered faces, a search twice as long from another seed found one lower by over 0.1 eV for 29 (18%), by 1.12 eV at most, and only a higher one for 25. It found one for 1 of the 2 that had none.", "In 14 random cases with no spin in the narrower cells, VASP's r²SCAN+rVV10 gave the saddles' heights over their two ends within 0.008 eV of this program's on average (1.0% of their mean size), and 0.04 eV at worst."], "search": "The learned potential PET-MAD relaxed 72 starts, and then 32 changes to the lowest. Some were set aside, as a spectator broke up (10 starts); two spectators came within bonding distance (3 starts); it bonded to a spectator (2 starts). Another learned potential relaxed the lowest again. DFT relaxed 4 of the proposed structures.", "reaction": "CH4(g) → C* + 2 H2(g)", "its_energy_eV": {"covered": {"rev-vdW-DF2": 1.66, "r²SCAN+rVV10": 1.75, "optB88-vdW": 1.71, "RPBE": 2.17, "range": "0.51 eV, 28% of their mean size (0.09 eV without RPBE)", "signs": "agree"}, "clean": {"rev-vdW-DF2": 1.1, "r²SCAN+rVV10": 1.13, "optB88-vdW": 1.15, "RPBE": 1.46}}, "rise_from_the_clean_face_eV": {"rev-vdW-DF2": 0.56, "r²SCAN+rVV10": 0.62, "optB88-vdW": 0.56, "RPBE": 0.72, "range": "0.16 eV, 26% of their mean size (0.06 eV without RPBE)", "signs": "agree"}, "in_rev-vdW-DF2": {"bonded": "C to 3 Ru", "bonded_on_the_clean_face": "C to 3 Ru", "bonds_to_the_slab_Å": {"C1–Ru(s)": [1.91, 1.92, 1.92]}, "bader_charge_e": -0.54, "work_function_eV": {"the_layer_alone": 6.91, "with_it": 6.82}, "wavenumbers_cm-1": "524 534 582", "to_the_nearest_spectators_Å": ["C1–C(l) 3.27", "C1–C(l) 3.29", "C1–C(l) 3.29"], "structure_Å": "C1 0.00 0.00 0.96; Ru(s) -1.43 -0.81 -0.02; Ru(s) -0.01 1.64 -0.02; Ru(s) 1.42 -0.82 -0.02; C(l) 2.79 -1.61 1.52; C(l) 0.00 -3.17 1.85; C(l) -2.81 -1.61 1.52"}, "run_times": ["a search for a fragment's layers with the learned potential PET-MAD (104 atoms): 2,716 s on 16 vCPUs (AMD EPYC).", "anneals by molecular dynamics, and relaxations with a learned potential, and not DFT (84 atoms): 67 s on one shared H100.", "relaxations with a learned potential, and not DFT, 2 runs (84 to 85 atoms): 2 to 3 s each on one shared H100.", "rev-vdW-DF2 relaxation of a slab in our DFT code, 8 runs (84 to 85 atoms): 60 to 350 s each on 16 vCPUs (AMD EPYC, Intel Xeon).", "rev-vdW-DF2 single point on a slab in our DFT code, with a search for lower electronic states, 3 runs (84 to 85 atoms): 22 to 288 s each on 16 vCPUs (AMD EPYC).", "a search for a fragment's poses with the learned potential PET-MAD (65 atoms): 33 s on 16 vCPUs (AMD EPYC).", "a search for a fragment's poses among spectators with the learned potential PET-MAD (85 atoms): 298 s on 16 vCPUs (AMD EPYC).", "r²SCAN+rVV10 single point on a slab in our DFT code, with a search for lower electronic states, 2 runs (84 to 85 atoms): 137 to 187 s each on 16 vCPUs (AMD EPYC).", "optB88-vdW single point on a slab in our DFT code, with a search for lower electronic states, 2 runs (84 to 85 atoms): 42 to 76 s each on 16 vCPUs (AMD EPYC).", "RPBE single point on a slab in our DFT code, with a search for lower electronic states, 2 runs (84 to 85 atoms): 32 to 43 s each on 16 vCPUs (AMD EPYC, Intel Xeon).", "rev-vdW-DF2 force constants of an adsorbate by finite differences in our DFT code (85 atoms): 264 s on 16 vCPUs (Intel Xeon)."]}